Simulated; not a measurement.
{"formula": "Sc2TiInN", "space_group": "P4/mmm", "property": "Bader charges", "method": {"name": "r²SCAN, with Bader's analysis of the density", "program": "our DFT code", "known_error": "In our tests on over 100 crystals, our DFT code's and VASP's mean charges of an element differed by 0.01 e in the median, and by about 0.3 e at most, in perchlorates, where our DFT code's match a calculation with all the electrons."}, "notes": ["A Bader charge is not an oxidation state: in a salt it's usually smaller, and in an alloy it also counts how the atoms share the space.", "Our own script averages the atoms' charges, and gives any maximum of the density on a bond between two like atoms of a non-metal or metalloid to those atoms.", "Electrons between the atoms, as in an electride, count as an atom's unless the density has a maximum there.", "The remaining notes are on the crystal's structure and ground state.", "r²SCAN can give a metal moments that are too large, or that the real one lacks, and can choose the wrong order."], "structure": {"cell": {"a": 4.475, "c": 4.173}, "sites": [["Sc", "2e", 0, 0.5, 0.5], ["Ti", "1a", 0, 0, 0], ["In", "1c", 0.5, 0.5, 0], ["N", "1b", 0, 0, 0.5]], "relaxed_in": "r²SCAN", "starting_structure": "a calculated one from the Alexandria database"}, "values": {"mean_charges_e": {"Sc": 1.48, "Ti": 1.11, "In": -2.01, "N": -2.06}, "mean_basin_volumes_Å3": {"Sc": 11.4, "Ti": 13.3, "In": 33.7, "N": 13.9}}, "ground_state": {"method": "r²SCAN", "program": "our DFT code", "energy_above_hull_meV_per_atom": 29, "magnetic_order": "antiferromagnetic"}, "run_times": {"this_property": ["Our DFT code, r²SCAN single point with Bader charges (10 atoms, 512 k-points, spin-polarised): 38 s on 4 vCPUs (AMD EPYC)."]}}